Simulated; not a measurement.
{"material": "amorphous SiO₂/largely crystalline HfO₂ with an oxide layer of 75% V and 25% Ge", "family": "dipole layers between amorphous silica and largely crystalline hafnia", "design": {"dopant": "Ge", "codopant": "V", "share": 75}, "added_cations_1e14_per_cm2": {"Ge": 1.81, "V": 5.44}, "method": "Learned potentials made this structure. NEP89 quenched the two films, and PET-MAD relaxed them, and then, with every mass set to 25 u, melted the middle of the stack at 5000 K, held it at 3200 K for 4.5 ps, cooled it to 1400 K in 9 ps and then to 100 K, and relaxed it. r²SCAN at 500 eV (PAW, Γ point, dipole correction) then relaxed it for up to 12 steps, towards 0.12 eV/Å. Atoms tagged 0 stayed where the potentials put them, and those tagged 2 moved as one body. The undoped stacks' and crystalline oxides' values were calculated beforehand in the DFT code, with the same PAW files. A threshold shift is the vacuum step of a blank, which is the same stack with a layer of HfO₂, less this stack's.", "check_against_measurements": "This method missed its check: for six elements, differences between mean shifts were 0.32 V off, where 0.25 was allowed and predicting no change gives 0.44. That supports a large change's direction, and not its size. The other quantities are unchecked. No measured shift was compared for Ge. No measured shift was compared for V.", "limits": "There is no silicon channel, gate metal or fixed charge, and the layer was put at the interface by hand. The potentials have no explicit long-range electrostatics. PET-MAD's energies favour large dipoles more than r²SCAN's do, so it probably exaggerates differences between layers. The slab's free faces can set its gap. The melt's height is fixed by an assumed volume for each oxide, which the added thickness mostly repeats.", "note": "This is one small glass. Its step scatters from glass to glass by 0.6 to 1.2 V, depending on the layer, so only the mean of many is a prediction. A state's shares are as the DFT code divides it among the atoms, and another division would give other shares.", "zero_of_the_shifts": "The blank only adds HfO₂ to HfO₂, which should shift nothing, yet its vacuum step lies 0.26 ± 0.05 V from that of the stack with no layer, for an unknown cause. So the zero of these shifts is unsure by about that much, and those from the blank were mostly more negative than the measured ones.", "threshold_shift_of_all_cells_V": {"mean": -0.283, "standard_error": 0.065, "cells": 126, "mean_from_the_stack_with_no_layer": -0.012}, "r2SCAN": {"vacuum_step_hafnia_less_silica_eV": -1.115, "slab_gap_eV": 1.867, "highest_filled_state_shares": {"Si": 0.0, "O": 0.94, "Hf": 0.06, "V": 0.0, "Ge": 0.0}, "lowest_empty_state_shares": {"Si": 0.0, "O": 0.25, "Hf": 0.03, "V": 0.71, "Ge": 0.01}, "threshold_shift_V": -0.737, "largest_force_left_eV_per_angstrom": 1.379, "dopants": {"Ge": {"effective_coordination_number": 4.36, "oxygen_bond_angstrom": 1.764, "share_of_its_oxygens_on_Si": 0.44, "share_of_its_oxygens_on_Hf": 0.56}, "V": {"effective_coordination_number": 3.81, "oxygen_bond_angstrom": 1.705, "share_of_its_oxygens_on_Si": 0.28, "share_of_its_oxygens_on_Hf": 0.64}}, "Si_O_Si_bridges": 41, "oxygens_on_one_Si": 14, "O_O_bonds": 0}, "structure_from_the_learned_potentials": {"cell_angstrom": [10.5, 10.5, 30.0], "elements": "Si Si Si O O O O O Si O O O O O O O O O Si O Si O O O Si O O O O O Si O Si O O Si Si O Si Si Si O O O Si O O O Si O O Si O Si Si O O O O O O O O Si O O O Si Si O Si Si Hf O O Hf Hf O Hf O O O O O O Hf O Hf O Hf Hf O O Hf Hf O O O O Hf O O Hf O O O O Hf Hf Hf O Hf O O O O O Hf O O O O O Hf O Hf Hf O Hf O O O Hf O Hf O O O O O Hf O O O O V O Ge V Ge O O O O O O O O O V V V V O O O O O O O O", "tags": "101000110010010110110100101010110101100011110110011011010001100101011000122122212221121222221212122211121121112211112121112121221111222221211121111111111111111111111111111", "positions_angstrom": [[3.77, 0.959, 12.784], [5.356, 6.507, 6.007], [5.562, 1.569, 9.304], [4.18, 5.397, 5.846], [1.628, 4.806, 5.774], [1.114, 8.47, 7.941], [4.851, 2.452, 10.413], [7.774, 8.877, 14.318], [8.049, 5.33, 6.218], [6.78, 2.412, 8.671], [9.923, 2.232, 13.476], [6.089, 2.103, 6.154], [2.906, 4.525, 8.07], [4.064, 2.949, 15.14], [0.042, 10.028, 6.142], [8.487, 2.946, 11.367], [2.738, 5.746, 15.187], [6.75, 5.894, 5.413], [2.824, 5.569, 9.308], [3.929, 10.291, 11.616], [1.043, 8.726, 6.348], [5.148, 8.235, 10.022], [2.514, 9.02, 5.789], [9.442, 9.755, 8.475], [0.614, 2.013, 9.574], [4.476, 9.098, 7.693], [0.236, 9.46, 13.306], [7.927, 3.803, 6.727], [3.054, 2.338, 12.189], [8.487, 1.21, 6.924], [9.378, 4.068, 10.647], [2.199, 2.276, 9.776], [0.017, 8.71, 9.098], [10.26, 4.798, 11.799], [3.513, 2.834, 6.133], [3.359, 2.965, 10.695], [9.326, 1.718, 12.084], [0.571, 7.324, 5.688], [4.574, 1.642, 6.506], [4.758, 7.742, 8.527], [5.918, 5.075, 14.297], [10.438, 1.291, 10.91], [6.014, 0.174, 9.977], [5.665, 8.595, 18.205], [0.358, 5.767, 6.127], [10.38, 3.444, 9.542], [0.645, 9.15, 10.535], [5.62, 6.753, 7.589], [9.351, 6.058, 8.653], [1.461, 5.957, 10.12], [8.602, 5.146, 9.762], [4.083, 9.208, 6.112], [3.504, 4.578, 10.444], [1.026, 5.783, 11.676], [9.804, 0.37, 7.346], [9.683, 7.395, 9.441], [4.896, 7.964, 5.387], [0.142, 5.61, 7.748], [4.504, 1.344, 8.111], [8.226, 0.574, 12.382], [2.212, 5.225, 12.598], [0.369, 1.413, 8.05], [4.37, 0.25, 5.688], [6.795, 7.726, 14.943], [9.456, 5.36, 5.392], [0.668, 7.199, 12.32], [3.315, 7.041, 8.693], [0.004, 8.606, 11.932], [5.263, 9.594, 10.93], [8.207, 6.273, 7.539], [3.06, 4.377, 6.446], [7.349, 2.369, 7.135], [3.358, 1.204, 16.17], [9.911, 5.258, 24.556], [6.414, 8.065, 24.612], [6.906, 7.344, 19.186], [1.164, 9.216, 24.181], [9.913, 0.008, 24.558], [8.162, 3.965, 24.185], [5.324, 8.314, 15.368], [1.163, 7.746, 22.79], [1.161, 5.221, 22.598], [2.912, 5.258, 24.552], [7.478, 7.191, 16.282], [10.251, 7.469, 15.849], [2.913, 1.382, 23.082], [3.589, 9.848, 16.924], [8.165, 9.215, 24.185], [6.41, 2.815, 24.613], [6.412, 1.379, 23.087], [1.162, 3.966, 24.18], [8.16, 2.494, 22.799], [6.411, 0.962, 20.913], [2.914, 6.632, 23.082], [10.354, 1.044, 17.476], [4.671, 10.471, 22.6], [8.972, 4.89, 14.908], [2.914, 8.068, 24.608], [4.668, 5.222, 22.6], [4.663, 3.965, 24.182], [4.139, 3.227, 20.223], [2.97, 6.098, 20.843], [8.293, 0.203, 20.365], [8.163, 7.745, 22.796], [7.861, 8.738, 20.13], [8.747, 6.941, 18.498], [8.162, 5.218, 22.602], [10.223, 3.397, 15.068], [1.59, 6.671, 16.636], [1.059, 5.436, 20.221], [4.665, 7.746, 22.794], [9.91, 1.379, 23.085], [1.076, 1.214, 19.161], [0.957, 6.812, 18.61], [3.15, 0.551, 14.21], [5.702, 1.125, 15.758], [8.162, 10.469, 22.602], [9.036, 5.91, 16.576], [6.412, 5.256, 24.559], [9.825, 4.425, 19.996], [7.713, 4.7, 17.569], [9.429, 10.094, 18.572], [1.161, 10.471, 22.598], [8.47, 3.328, 20.667], [9.916, 8.067, 24.608], [4.724, 5.156, 20.552], [4.666, 9.216, 24.183], [1.16, 2.494, 22.791], [10.025, 8.174, 19.501], [1.861, 3.851, 19.289], [9.647, 1.648, 21.028], [10.084, 9.688, 20.961], [6.414, 6.629, 23.086], [4.663, 2.496, 22.793], [9.912, 6.63, 23.084], [6.413, 0.006, 24.561], [2.914, 0.008, 24.551], [5.446, 5.324, 15.865], [2.911, 2.818, 24.606], [1.654, 9.17, 19.802], [5.734, 2.178, 19.462], [2.604, 1.186, 20.954], [9.913, 2.817, 24.61], [9.395, 2.43, 16.551], [6.505, 3.826, 20.397], [2.908, 4.553, 14.041], [6.159, 9.139, 12.186], [2.635, 2.302, 19.5], [4.517, 8.469, 16.937], [7.783, 9.436, 12.66], [7.885, 1.965, 19.194], [10.351, 10.183, 15.94], [6.724, 3.632, 14.448], [0.445, 5.034, 16.567], [1.916, 8.49, 15.402], [10.181, 6.846, 20.955], [8.899, 8.458, 11.764], [1.54, 1.65, 16.557], [5.398, 5.751, 18.623], [0.373, 8.921, 15.009], [5.572, 2.286, 14.605], [6.055, 4.725, 17.368], [1.136, 10.494, 20.589], [1.683, 3.488, 14.461], [3.479, 7.197, 17.302], [5.332, 1.469, 13.094], [6.231, 6.549, 20.897], [6.627, 6.469, 13.886], [4.634, 4.747, 13.399], [3.819, 1.589, 18.353], [5.649, 3.146, 17.596]]}, "structure_after_r2SCAN": {"cell_angstrom": [10.5, 10.5, 30.0], "elements": "Si Si Si O O O O O Si O O O O O O O O O Si O Si O O O Si O O O O O Si O Si O O Si Si O Si Si Si O O O Si O O O Si O O Si O Si Si O O O O O O O O Si O O O Si Si O Si Si Hf O O Hf Hf O Hf O O O O O O Hf O Hf O Hf Hf O O Hf Hf O O O O Hf O O Hf O O O O Hf Hf Hf O Hf O O O O O Hf O O O O O Hf O Hf Hf O Hf O O O Hf O Hf O O O O O Hf O O O O V O Ge V Ge O O O O O O O O O V V V V O O O O O O O O", "tags": "101000110010010110110100101010110101100011110110011011010001100101011000122122212221121222221212122211121121112211112121112121221111222221211121111111111111111111111111111", "positions_angstrom": [[3.993, 0.928, 12.698], [5.356, 6.507, 6.007], [5.567, 1.576, 9.288], [4.18, 5.397, 5.846], [1.628, 4.806, 5.774], [1.114, 8.47, 7.941], [4.876, 2.532, 10.345], [8.188, 8.862, 14.127], [8.049, 5.33, 6.218], [6.78, 2.412, 8.671], [10.497, 2.226, 13.48], [6.089, 2.103, 6.154], [2.906, 4.525, 8.07], [4.867, 2.809, 15.088], [0.042, 10.028, 6.142], [8.815, 3.088, 11.554], [3.48, 5.91, 15.105], [6.75, 5.894, 5.413], [2.787, 5.573, 9.302], [4.059, 10.195, 11.593], [1.043, 8.726, 6.348], [5.252, 8.214, 9.998], [2.514, 9.02, 5.789], [9.442, 9.755, 8.475], [0.686, 1.979, 9.556], [4.476, 9.098, 7.693], [0.631, 9.581, 13.22], [7.927, 3.803, 6.727], [3.136, 2.191, 12.112], [8.487, 1.21, 6.924], [9.686, 4.149, 10.734], [2.285, 2.139, 9.702], [0.017, 8.71, 9.098], [10.694, 4.81, 11.837], [3.513, 2.834, 6.133], [3.355, 2.896, 10.66], [9.621, 1.818, 12.198], [0.571, 7.324, 5.688], [4.574, 1.642, 6.506], [4.758, 7.742, 8.527], [6.434, 5.018, 14.05], [10.526, 1.264, 10.903], [6.055, 0.192, 9.936], [6.322, 8.766, 17.99], [0.358, 5.767, 6.127], [10.582, 3.467, 9.567], [0.842, 9.144, 10.429], [5.62, 6.753, 7.589], [9.351, 6.058, 8.653], [1.481, 6.133, 10.08], [8.794, 5.144, 9.856], [4.083, 9.208, 6.112], [3.304, 4.523, 10.493], [1.169, 6.046, 11.666], [9.804, 0.37, 7.346], [9.641, 7.425, 9.416], [4.896, 7.964, 5.387], [0.142, 5.61, 7.748], [4.504, 1.344, 8.111], [8.417, 0.826, 12.679], [2.52, 6.049, 12.504], [0.369, 1.413, 8.05], [4.37, 0.25, 5.688], [7.297, 7.657, 14.738], [9.456, 5.36, 5.392], [0.397, 7.293, 12.225], [3.315, 7.041, 8.693], [0.166, 8.811, 11.857], [5.404, 9.565, 10.897], [8.207, 6.273, 7.539], [3.06, 4.377, 6.446], [7.349, 2.369, 7.135], [3.81, 1.381, 16.063], [10.696, 5.45, 24.384], [7.2, 8.256, 24.44], [7.516, 7.528, 19.039], [1.95, 9.408, 24.009], [10.698, 0.199, 24.386], [8.947, 4.157, 24.013], [5.832, 8.22, 15.219], [1.948, 7.938, 22.618], [1.947, 5.413, 22.426], [3.697, 5.45, 24.38], [8.078, 7.132, 16.02], [10.871, 7.675, 15.832], [3.698, 1.574, 22.91], [4.195, 9.968, 16.726], [8.95, 9.406, 24.013], [7.195, 3.007, 24.441], [7.197, 1.57, 22.915], [1.948, 4.158, 24.008], [8.946, 2.686, 22.627], [7.2, 1.113, 20.759], [3.699, 6.824, 22.91], [10.977, 1.18, 17.379], [5.457, 10.663, 22.428], [9.724, 4.842, 14.776], [3.699, 8.26, 24.436], [5.454, 5.414, 22.428], [5.449, 4.157, 24.01], [4.873, 3.409, 19.963], [3.734, 6.237, 20.644], [9.09, 0.363, 20.194], [8.949, 7.937, 22.624], [8.583, 8.877, 19.96], [9.291, 6.973, 18.317], [8.947, 5.41, 22.43], [11.002, 3.382, 15.028], [2.234, 6.82, 16.49], [1.805, 5.63, 20.107], [5.451, 7.938, 22.622], [10.696, 1.571, 22.913], [1.883, 1.274, 18.908], [1.62, 7.063, 18.45], [3.508, 0.583, 14.189], [6.657, 0.96, 15.309], [8.948, 10.661, 22.43], [9.694, 5.967, 16.37], [7.198, 5.448, 24.387], [10.558, 4.621, 19.892], [8.448, 4.692, 17.324], [10.055, 10.192, 18.328], [1.947, 10.663, 22.426], [9.227, 3.492, 20.54], [10.701, 8.259, 24.436], [5.482, 5.286, 20.385], [5.452, 9.408, 24.011], [1.946, 2.686, 22.619], [10.564, 8.241, 19.256], [2.528, 4.015, 19.163], [10.422, 1.805, 20.854], [11.014, 9.822, 20.545], [7.2, 6.821, 22.914], [5.449, 2.688, 22.621], [10.698, 6.822, 22.912], [7.199, 0.198, 24.389], [3.7, 0.2, 24.379], [6.093, 5.229, 15.655], [3.696, 3.01, 24.434], [2.995, 9.411, 19.971], [6.479, 2.307, 19.321], [3.394, 1.466, 20.789], [10.699, 3.009, 24.438], [9.934, 2.488, 16.45], [7.242, 3.944, 20.26], [3.406, 5.087, 13.678], [6.401, 9.2, 12.106], [3.335, 2.481, 19.304], [5.109, 8.578, 16.794], [7.961, 9.67, 12.624], [8.644, 2.094, 19.043], [11.384, 10.294, 15.917], [7.265, 3.612, 14.012], [1.158, 5.163, 16.444], [2.554, 8.444, 15.029], [10.927, 7.05, 20.778], [9.119, 9.024, 11.565], [2.039, 2.137, 16.246], [6.195, 5.838, 18.424], [1.04, 9.035, 14.871], [6.244, 2.137, 14.291], [6.793, 4.748, 17.166], [2.083, 10.609, 20.465], [2.365, 3.875, 14.026], [4.09, 7.32, 17.258], [5.566, 1.432, 12.831], [6.952, 6.716, 20.741], [7.127, 6.435, 13.646], [5.066, 4.825, 13.16], [4.449, 1.779, 18.091], [6.443, 3.157, 17.43]]}, "run_times": ["melt and quench of 2 cells with the learned potential PET-MAD, 64 runs (171 atoms): 2,425 to 5,981 s each on 4 vCPUs (AMD EPYC, Intel Xeon).", "r²SCAN relaxation, 128 runs (171 atoms): 120 to 1,253 s each on 16 vCPUs (AMD EPYC, Intel Xeon).", "HSE06 single point, 4 runs (171 atoms): 640 to 1,909 s each on 16 vCPUs (AMD EPYC, Intel Xeon)."]}